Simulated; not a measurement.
{"material": "amorphous Mo₄₄B₂₆Zn₁₈Al₁₂", "nominal_atomic_percent": {"Al": 12.0, "B": 26.0, "Mo": 44.0, "Zn": 18.0}, "how_its_cells_were_made": "The learned potential PET-MAD-S 1.6 cooled 6 melts of about 100 atoms (starting temperature 3400 to 3600 K) at 93 to 99 K/ps, with its pressure corrected to DFT's, to 45% of their starting temperature, and then to 300 K in a few ps. VASP, in r²SCAN at one k-point, without spin, then relaxed each glass's atoms and volume at 0 K. So fast a quench leaves more disorder than a real glass has, and the composition may really crystallise or unmix.", "cell": "Number 1 of 6. One cell's values scatter about the glass's.", "atoms_in_the_cell": {"Al": 12, "B": 26, "Mo": 44, "Zn": 18}, "structure": {"method": "A learned potential's quench, relaxed in r²SCAN by VASP.", "cubic_cell_side_angstrom": 10.921, "positions_angstrom": {"Al": [[9.45, 4.83, 6.13], [10.3, 1.33, 2.28], [2.91, 0.96, 6.43], [0.91, 6.31, 4.85], [3.78, 9.39, 2.2], [10.11, 7.41, 6.54], [0.06, 1.15, 7.53], [6.2, 10.19, 2.61], [1.52, 7.45, 2.28], [1.44, 6.31, 10.54], [4.76, 10.04, 5.52], [8.8, 0.32, 8.81]], "B": [[5.16, 6.97, 10.2], [10.63, 10.51, 1.2], [2.55, 9.4, 5.94], [7.25, 6.34, 3.87], [6.48, 8.42, 5.92], [7.79, 4.14, 9.36], [1.74, 8.25, 9.26], [9.17, 0.71, 4.32], [7.7, 7.92, 4.68], [7.74, 4.26, 7.49], [1.98, 9.91, 9.85], [5.22, 7.3, 1.12], [7.55, 0.37, 6.94], [8.01, 5.62, 2.36], [4.85, 8.19, 8.95], [9.23, 8.67, 4.81], [1.15, 10.34, 6.47], [0.4, 5.55, 2.75], [4.02, 4.23, 9.61], [9.35, 2.4, 3.97], [7.68, 1.74, 4.46], [10.02, 10.3, 10.45], [6.19, 3.98, 6.69], [3.82, 7.05, 2.25], [6.62, 7.66, 9.14], [4.94, 5.4, 6.87]], "Mo": [[1.32, 10.36, 2.81], [8.52, 8.52, 10.12], [4.57, 7.53, 6.59], [6.1, 9.83, 8.02], [9.73, 3.33, 8.36], [4.07, 3.41, 7.59], [7.12, 6.21, 0.13], [5.02, 4.54, 4.85], [2.05, 1.3, 9.0], [1.88, 3.92, 9.27], [3.19, 9.59, 8.04], [3.4, 6.33, 8.69], [0.14, 9.76, 8.56], [9.76, 10.31, 6.19], [9.46, 6.55, 3.95], [2.73, 5.18, 6.21], [0.5, 8.76, 0.28], [3.1, 7.76, 4.46], [7.7, 4.03, 4.18], [6.88, 2.31, 8.13], [7.42, 10.36, 4.92], [6.01, 9.02, 10.89], [5.56, 7.95, 3.89], [3.88, 5.43, 0.52], [9.74, 3.97, 2.2], [7.62, 7.9, 2.11], [0.54, 5.39, 7.79], [8.49, 6.14, 8.46], [7.72, 1.5, 2.39], [8.84, 2.11, 6.23], [5.63, 5.65, 2.56], [5.77, 3.24, 10.47], [3.32, 8.13, 10.86], [3.02, 2.93, 4.74], [0.21, 3.83, 4.27], [8.4, 10.38, 1.06], [8.13, 8.71, 7.4], [2.72, 5.14, 3.19], [9.94, 6.64, 1.2], [5.89, 5.31, 8.81], [0.51, 1.08, 4.76], [0.65, 8.97, 4.76], [5.85, 1.82, 5.71], [7.04, 6.13, 6.16]], "Zn": [[7.15, 3.83, 1.55], [4.56, 3.2, 2.41], [1.29, 3.05, 6.77], [1.6, 0.5, 0.47], [1.32, 4.33, 1.07], [3.27, 2.51, 0.2], [1.75, 7.62, 7.0], [0.06, 2.46, 10.71], [10.02, 4.82, 10.39], [3.97, 10.75, 10.44], [1.77, 2.29, 2.51], [3.8, 0.76, 3.5], [10.0, 8.93, 2.67], [5.22, 1.1, 1.26], [8.44, 2.38, 10.68], [4.61, 1.02, 8.36], [6.56, 0.6, 10.18], [10.58, 7.31, 9.22]]}}, "density": {"method": "The volume that VASP's r²SCAN gave after the learned potential's quench.", "known_error": "Against 31 measured amorphous metals it was 3% high on average, and its root-mean-square error in a change was 9%.", "g_per_cm3": 7.65}, "resistivity": {"method": "Calculated by the Kubo–Greenwood formula, in r²SCAN without spin, by our plane-wave PAW DFT code, at 500 eV on a shifted 3×3×3 mesh. The formula's delta function is broadened to a half-width of 0.1 eV at 1/e of its height. The conductivity is averaged over the axes. The structure is VASP's relaxed one, with no thermal motion, so the temperature enters only by the Fermi function. Spin–orbit coupling, localisation beyond the cell, and a real sample's impurities, voids and surfaces are left out.", "known_error": "It narrowly missed our bar on 93 measured amorphous metals with under 40% of Mn, Fe and Co. It was about 10% low on average, and the root-mean-square error of the logarithm was 26% (32% among films), against 53% for one constant. By a split made afterwards, the 71 that are based on transition metals give 21% against 28%, with 83% of clearly different pairs in the right order, where our bar is 85%. All ten that measure over 300 µΩ cm came out at 0.4 to 0.7 of that. Only one of the 93 held nitrogen, and none was a boride or phosphide of an early transition metal.", "at_300_k_microohm_cm": 181.0, "at_other_broadenings_microohm_cm": {"0.05 eV": 210.0, "0.2 eV": 182.0, "0.4 eV": 174.0}, "notes_on_the_results": {"cautions": ["Among the checked alloys that were calculated at 100 to 200 µΩ cm, one constant did as well as this method (22%), so a small difference from another such alloy may not be real."]}}, "density_of_states": {"method": "Our sums over the same levels, in r²SCAN without spin, by our plane-wave PAW DFT code, each broadened by exp(−x²/s²) with s = 0.15 eV, and counting both spins.", "known_error": "It wasn't checked against measurements. A measured Sommerfeld coefficient is larger than the bare one, by the electrons' coupling to vibrations and spins.", "at_the_fermi_level_per_ev_and_atom": 0.44}, "run_times": ["r²SCAN ground state and Kubo–Greenwood sums in our DFT code (100 atoms): 134 s on 16 vCPUs (AMD EPYC)."]}